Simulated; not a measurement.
{"material": "amorphous ZrO₂", "defect": "V in place of Zr", "method": "These results are calculated by density functional theory, in the hybrid HSE06 unless a key names another functional. The film is modelled by 6 periodic cells, with no surface, which were chosen from 12 for a low energy and a wide gap. First the learned potential PET-MAD-S 1.6 quenched them from the melt at about 70 K/ps, with springs to keep hot anions from pairing. r²SCAN then aged each by keeping whichever of over 100 local disturbances lowered it, and r²SCAN+rVV10 relaxed it to zero stress. Plain r²SCAN then relaxed its atoms once more. Each site is a random Zr atom of a cell. The film only relaxes about the defect, and isn't melted or annealed with it, so an impurity that was there during growth may be bonded otherwise. Our plane-wave PAW DFT code relaxed each charge at fixed volume and spin, first in r²SCAN (500 eV) from distorted starts and from the neighbouring charges' structures, and then in HSE06 (450 eV) from the best of those, at Γ. Spin–orbit coupling and zero-point motion are left out. Charged cells have Kumagai and Oba's correction, and vertical levels that of Gake et al., both in our own code, with the film's dielectric constants from perturbation theory in r²SCAN, at Γ in one to three of its cells.", "known_error": "In our tests, mostly on vacancies, H and main-group guests in oxides and nitrides, a site's thermodynamic level in HSE06 moved by 0.05 eV in VASP at the same structures (root mean square), by 0.2 in a cell four times as large, and by 0.2 with 60% more starts, which moved a mean of six sites by 0.1. Most hardly moved, and a few by 1 eV or more. Those starts moved HSE06's vertical levels by 0.4 eV, and formation energies in both HSE06 and r²SCAN by 0.2, apart from two sites in Si₃N₄. Where we compared them, HSE06's gaps of such cells lay from about 1.5 eV under measured ones (SiO₂ and AlN) to about 1 over (Nb₂O₅), so whether a level near an edge is in a real film's gap isn't settled.", "check_against_measurements": "In HSE06, eleven vertical levels in amorphous oxides were 0.9 eV from measured absorption, photoemission and detrapping energies (root mean square), which misses our bar of 0.6, though an absorption also has the attraction that these leave out. The error in a change was 1.2 eV, against 2.1 for predicting none. HSE06's thermodynamic levels in two silicate glasses failed against redox potentials in melts: under 80% of pairs were in order, and changes were worse than predicting none. A melt compensates each charge and these cells don't, and the errors follow the defect's charge, by about 1 eV for each unit.", "definitions": "A level is the Fermi level at which two relaxed charges are equal in energy, whatever barrier lies between them. A vertical level keeps the atoms of its first charge, and has no attraction between electron and hole. Each method's edges are its own highest filled and lowest empty levels of the same cell with nothing added. They can be tail states, and they and the film's own traps can lie on the miscoordinated atoms that a fast quench leaves. U is the level at which a charge gains an electron less that at which it loses one. It is given only at sites where every carrier is on or beside the defect, and the spin on the V changes in both steps with no bond between anions made or broken, so its mean needn't be the difference of the mean levels. A carrier counts as spread if under about half of it lies in a sphere of 15 atoms' volume. So small a cell can't hold a shallow, hydrogen-like state. A state with no unpaired electron is spin-restricted. Each method has its own state of each charge, which is the lowest that it found, except that one with a spread carrier has to be 0.7 eV lower to count, and one with a carrier trapped elsewhere 0.5 eV. Charges that weren't tried can be lower, as the film itself can trap further carriers. A bond is any contact within 0.45 Å of the covalent radii's sum that no third atom bridges at over 80°. Formation energies have the Fermi level at the method's own valence edge, and exchange atoms with bcc V and ω-Zr. They leave out what the glass itself gained, where undoing the defect shows a gain. If the V held all the change, its formal valence would be the charge plus 4. An atom's spin or share is that in its Voronoi cell.", "charges_tried": ["+1", "0", "−1", "−2"], "site": "3 of 6", "place_angstrom": [1.57, 9.12, 7.35], "bonds_of_the_Zr_that_was_there_in_r2scan": "O at 2.04, O at 2.07, O at 2.10, O at 2.11, O at 2.14, O at 2.20 Å", "the_host_cells_atoms_by_number_of_bonds_in_r2scan": {"O": {"2": 2, "3": 44, "4": 26}, "Zr": {"5": 1, "6": 14, "7": 17, "8": 4}}, "structure_before_relaxing_made_from_the_r2scan_host": {"lattice_angstrom": [[10.934, -0.122, 0.162], [-0.114, 11.28, 0.072], [0.161, 0.07, 10.862]], "positions_angstrom": {"O1": [3.13, 9.31, 3.2], "O2": [2.6, 5.38, 9.8], "O3": [5.47, 4.79, 5.38], "O4": [10.8, 6.61, 10.31], "O5": [4.55, 7.03, 3.26], "O6": [2.62, 10.76, 8.12], "O7": [4.6, 0.75, 9.43], "O8": [3.43, 4.46, 2.07], "O9": [6.38, 7.21, 7.99], "O10": [10.29, 1.44, 11.53], "O11": [7.09, 6.42, 3.68], "O12": [6.81, 1.28, 4.74], "O13": [9.45, -0.11, 6.65], "O14": [0.7, 9.49, 3.93], "O15": [7.52, 9.7, 7.96], "O16": [8.4, 7.69, 9.93], "O17": [2.09, 2.19, 8.44], "O18": [2.09, 0.56, 2.9], "O19": [9.95, 2.79, 7.47], "O20": [8.09, 10.7, 4.19], "O21": [4.83, 9.09, 8.9], "O22": [7.8, 10.85, 10.19], "O23": [1.36, 7.56, 6.01], "O24": [4.35, 2.72, 0.36], "O25": [3.5, 4.63, 7.32], "O26": [9.49, 7.07, 3.08], "O27": [10.01, 9.75, 10.71], "O28": [7.24, 2.45, 10.12], "O29": [2.85, 8.97, 0.73], "O30": [9.56, 6.37, 6.43], "O31": [8.59, 5.69, 1.14], "O32": [11.3, 3.45, 9.98], "O33": [6.01, 9.33, 2.89], "O34": [0.92, 5.54, 1.14], "O35": [10.4, 11.09, 2.65], "O36": [4.42, 11.37, 4.52], "O37": [10.81, 5.21, 4.39], "O38": [1.76, 3.09, 3.58], "O39": [4.76, 0.81, 1.92], "O40": [8.69, 3.93, 5.16], "O41": [4.44, 7.04, 6.27], "O42": [0.84, 10.7, 6.16], "O43": [-0.87, 3.77, 2.12], "O44": [10.79, 1.36, 4.8], "O45": [3.03, 5.32, 4.55], "O46": [4.48, 3.01, 3.83], "O47": [6.97, 3.86, 3.37], "O48": [7.43, 1.69, 7.17], "O49": [7.08, 4.29, 7.31], "O50": [3.61, 6.7, 0.73], "O51": [1.58, 7.08, 3.39], "O52": [0.49, 8.33, 1.2], "O53": [8.52, -2.15, 1.88], "O54": [2.6, 1.38, 5.91], "O55": [9.32, 8.7, 5.12], "O56": [7.27, 0.68, 1.59], "O57": [3.28, 9.25, 5.98], "O58": [-0.09, 0.63, 8.6], "O59": [2.0, -0.06, 10.96], "O60": [5.85, 5.12, 1.22], "O61": [8.75, 4.98, 9.45], "O62": [4.89, 2.57, 6.55], "O63": [2.16, 8.43, 9.18], "O64": [5.61, 5.13, 9.49], "O65": [1.75, 2.48, 11.95], "O66": [5.15, 10.12, 0.27], "O67": [11.18, 5.35, 8.0], "O68": [6.61, 9.12, 5.47], "O69": [5.36, 10.92, 7.0], "O70": [6.27, 7.72, 11.27], "O71": [10.48, 8.63, 8.12], "O72": [1.26, 3.57, 6.27], "Zr73": [6.75, 3.14, 5.47], "Zr74": [9.7, 6.71, 8.46], "Zr75": [10.09, 10.6, 4.74], "Zr76": [8.11, 3.04, 8.47], "Zr77": [9.52, 7.8, 0.93], "Zr78": [0.22, 1.96, 2.57], "Zr79": [1.01, 1.56, 10.16], "Zr80": [1.61, 5.07, 3.0], "Zr81": [6.15, 0.06, 3.25], "Zr82": [8.96, -0.27, 1.03], "Zr83": [0.53, 1.47, 6.7], "Zr84": [10.26, 4.59, 0.39], "Zr85": [1.49, 9.95, 1.99], "Zr86": [1.77, 4.26, 8.33], "Zr87": [3.31, 3.48, 5.48], "Zr88": [4.24, 4.82, 10.97], "Zr89": [5.41, 5.53, 7.36], "Zr90": [6.99, 5.89, -0.26], "Zr91": [7.69, 8.39, 3.82], "Zr92": [8.64, 5.02, 3.35], "Zr93": [4.13, 0.97, 7.46], "Zr94": [3.44, 10.21, 9.93], "Zr95": [5.26, 5.06, 3.3], "Zr96": [5.36, 8.72, 6.94], "Zr97": [4.59, 8.38, 1.72], "Zr98": [3.38, 2.28, 2.22], "Zr99": [1.96, 7.23, 10.82], "Zr100": [10.34, 4.45, 6.24], "Zr101": [7.32, 11.15, 6.26], "Zr102": [2.62, 10.86, 4.73], "Zr103": [10.79, 7.36, 4.73], "Zr104": [9.37, 10.25, 8.75], "Zr105": [3.12, 7.51, 4.69], "Zr106": [6.62, 9.15, 9.83], "Zr107": [5.93, 1.19, 10.98], "V108": [1.57, 9.12, 7.35]}}, "gap_in_hse06_ev": 5.15, "gap_in_r2scan_ev": 3.99, "levels": [{"charges": "+1/0", "above_valence_edge_in_hse06_ev": 1.57, "below_conduction_edge_in_hse06_ev": 3.57, "above_valence_edge_in_r2scan_ev": 1.35}, {"charges": "0/−1", "above_valence_edge_in_hse06_ev": 2.52, "below_conduction_edge_in_hse06_ev": 2.63, "above_valence_edge_in_r2scan_ev": 2.12}, {"charges": "−1/−2", "above_valence_edge_in_hse06_ev": 4.04, "below_conduction_edge_in_hse06_ev": 1.1, "above_valence_edge_in_r2scan_ev": 3.31}], "vertical_levels": [{"from_charge": "+1", "to_charge": "0", "above_valence_edge_in_hse06_ev": 2.76, "below_conduction_edge_in_hse06_ev": 2.39}, {"from_charge": "0", "to_charge": "+1", "above_valence_edge_in_hse06_ev": 0.52, "below_conduction_edge_in_hse06_ev": 4.63}, {"from_charge": "0", "to_charge": "−1", "above_valence_edge_in_hse06_ev": 3.81, "below_conduction_edge_in_hse06_ev": 1.33}, {"from_charge": "−1", "to_charge": "0", "above_valence_edge_in_hse06_ev": 1.39, "below_conduction_edge_in_hse06_ev": 3.76}, {"from_charge": "−1", "to_charge": "−2", "above_valence_edge_in_hse06_ev": 5.03, "below_conduction_edge_in_hse06_ev": 0.12}, {"from_charge": "−2", "to_charge": "−1", "above_valence_edge_in_hse06_ev": 2.99, "below_conduction_edge_in_hse06_ev": 2.15}], "u_by_charge_in_hse06_ev": {"0": 0.94, "−1": 1.52}, "states_in_hse06": [{"charge": "+1", "unpaired_electrons": 0, "lowest_of_the_charges_tried_at_fermi_levels": "below 1.57 eV", "formation_energy_in_r2scan_ev": 2.42, "correction_included_in_hse06_ev": -0.04, "bonds_of_the_added_V": "O at 1.73, O at 1.79, O at 1.82, O at 1.99, O at 2.06, O at 2.13 Å", "unpaired_electrons_tried_in_either_method": [0], "starts": {"HSE06": 1, "r²SCAN": 7}, "largest_force_ev_per_angstrom": 0.025, "relaxed_positions_of_atoms_that_moved_over_0.15_angstrom": {"O6": [2.64, 10.65, 8.02], "O23": [1.35, 7.79, 6.23], "O42": [0.86, 10.49, 6.37], "O44": [10.91, 1.24, 4.84], "O51": [1.54, 7.07, 3.55], "O63": [2.08, 8.45, 8.91]}}, {"charge": "0", "unpaired_electrons": 1, "carriers": "on or beside the defect", "lowest_of_the_charges_tried_at_fermi_levels": "above 1.57 eV and below 2.52 eV", "formation_energy_in_r2scan_ev": 3.77, "bonds_of_the_added_V": "O at 1.76, O at 1.97, O at 1.98, O at 1.99, O at 2.02, O at 2.28 Å", "atoms_with_most_spin": [{"atom": "V108", "spin": 0.99}], "unpaired_electrons_tried_in_either_method": [1], "starts": {"HSE06": 1, "r²SCAN": 7}, "largest_force_ev_per_angstrom": 0.008, "relaxed_positions_of_atoms_that_moved_over_0.15_angstrom": {"O6": [2.58, 10.65, 8.01], "O23": [1.34, 7.82, 6.17]}}, {"charge": "−1", "unpaired_electrons": 2, "carriers": "on or beside the defect", "lowest_of_the_charges_tried_at_fermi_levels": "above 2.52 eV and below 4.04 eV", "formation_energy_in_r2scan_ev": 5.89, "correction_included_in_hse06_ev": 0.17, "bonds_of_the_added_V": "O at 1.98, O at 2.00, O at 2.04, O at 2.10, O at 2.13, O at 2.19 Å", "atoms_with_most_spin": [{"atom": "V108", "spin": 1.86}], "unpaired_electrons_tried_in_either_method": [0, 2], "starts": {"HSE06": 1, "r²SCAN": 11}, "largest_force_ev_per_angstrom": 0.031}, {"charge": "−2", "unpaired_electrons": 3, "carriers": "on or beside the defect", "lowest_of_the_charges_tried_at_fermi_levels": "above 4.04 eV", "formation_energy_in_r2scan_ev": 9.2, "correction_included_in_hse06_ev": 0.49, "bonds_of_the_added_V": "O at 2.10, O at 2.15, O at 2.15, O at 2.19, O at 2.21, O at 2.23 Å", "atoms_with_most_spin": [{"atom": "V108", "spin": 2.66}], "unpaired_electrons_tried_in_either_method": [1, 3], "starts": {"HSE06": 1, "r²SCAN": 10}, "largest_force_ev_per_angstrom": 0.027, "relaxed_positions_of_atoms_that_moved_over_0.15_angstrom": {"O42": [0.83, 10.79, 6.03]}}]}